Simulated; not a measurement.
{"formula": "ZrTi2Bi", "space_group": "Cmcm", "property": "electric field gradients and quadrupole couplings", "method": {"name": "r²SCAN", "program": "dft", "known_error": "In our tests on 74 crystals, none a known magnet or with a U, 83 quadrupole couplings lay typically 10% from the measured ones, but small ones can be far off, and in four salts with nearly degenerate d orbitals Fe's Mössbauer splittings were mostly 1.6 to 3 times too large."}, "notes": ["The gradients are for atoms at rest. Vzz is the tensor's principal value of largest size. A coupling is the size of eQVzz/h, for the isotope's tabulated quadrupole moment Q (Stone, IAEA, INDC(NDS)-0833, 2021, and for Bi arXiv:2503.19488). A site's number counts its element's sites in the structure's order. The gradients are calculated with harder PAW data than usual, which can change the gradients at elements other than Bi by about a tenth.", "Spin–orbit coupling is left out, which can move the gradients at and beside Bi. In our tests it moved some heavy elements' by next to nothing, and Bi's in Bi₂Se₃ by over half.", "The gradients are those of the magnetic state, whose order, uneven filling of the orbitals or slight distortion can give a site a gradient or an asymmetry that the structure's symmetry forbids. Where it makes a site's atoms differ, the largest is given. An NQR line leaves out the hyperfine field of that order, which would split it."], "caution": "Some of these results are doubtful; see the notes after them.", "values": {"sites": {"Zr": {"Vzz_1e21_V_per_m2": -3.26, "asymmetry": 0.01, "isotope": "91Zr", "quadrupole_coupling_size_MHz": 13.9, "highest_NQR_line_MHz": 4.16}, "Ti1": {"Vzz_1e21_V_per_m2": -0.92, "asymmetry": 0.83, "isotope": "49Ti", "quadrupole_coupling_size_MHz": 5.51, "highest_NQR_line_MHz": 1.09}, "Ti2": {"Vzz_1e21_V_per_m2": 1.02, "asymmetry": 0.68, "isotope": "49Ti", "quadrupole_coupling_size_MHz": 6.07, "highest_NQR_line_MHz": 1.24}, "Bi": {"Vzz_1e21_V_per_m2": 6.14, "asymmetry": 0.04, "Vzz_axis": "along b (towards a neighbouring Zr)", "isotope": "209Bi", "quadrupole_coupling_size_MHz": 62.7, "highest_NQR_line_MHz": 10.4}}}, "structure": {"cell": {"a": 3.985, "b": 20.875, "c": 4.02}, "sites": [["Zr", "4c", 0, 0.2007, 0.25], ["Ti", "4c", 0, 0.5511, 0.25], ["Ti", "4c", 0, 0.9495, 0.25], ["Bi", "4c", 0, 0.3453, 0.25]], "relaxed_in": "r²SCAN", "starting_structure": "a calculated one from the Alexandria database"}, "ground_state": {"method": "r²SCAN", "program": "dft", "energy_above_hull_meV_per_atom": 0, "magnetic_order": "antiferromagnetic"}, "notes_on_the_results": {"notes": ["By Löwdin's projections, Bi's p orbital along the axis of Vzz holds 1.28 electrons, and the two across it 1.28 each on average. These counts move charge from anions to cations, so they compare only between sites with like neighbours, and to about 0.03 electron. In our tests an imbalance of under 0.2 electron followed the gradient poorly.", "At Zr, Ti1 and Ti2, a coarser mesh of k-points may change the gradient by up to a quarter, or by 0.04 × 10²¹ V/m² where it is small.", "Where the asymmetry is near 1, Vzz's sign and axis say little.", "The remaining notes are on the crystal's structure and ground state.", "Only some starts reach its moments, and DFT often gives such a metal moments that the real one lacks, so this one's may not be real."]}, "run_times": {"this_property": ["r²SCAN single point with electric field gradients, 2 runs (16 atoms, spin-polarised, 800 eV cutoff): 2.0 min (264 k-points) and 3.2 min (576 k-points) on 16 vCPUs (AMD EPYC).", "r²SCAN single point (16 atoms, 264 k-points, spin-polarised): 86 s on 16 vCPUs (AMD EPYC).", "Together these used 1.8 vCPU-hours."]}}